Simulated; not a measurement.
{"formula": "CaBi2", "space_group": "Cmcm", "property": "relaxed structure and ground state", "method": {"name": "RPBE", "program": "dft", "in_general": "The crystal is relaxed with density functional theory in a plane-wave PAW code, using RPBE, a GGA functional, with spin. DFT starts from a learned potential's guess (PET-MAD or PET-OMat) where that lies near the starting structure, and from the starting structure too where the guess goes far. A few collinear magnetic orders are tried wherever a moment survives, and the relaxation keeps the starting symmetry unless such an order lowers it. All this is at 0 K, for perfectly ordered crystals, without zero-point energy, spin–orbit coupling, a Hubbard U or long-range dispersion forces."}, "values": {"volume_Å3_per_atom": 32.72, "density_g_per_cm3": 7.75, "formation_energy_eV_per_atom": -0.51, "band_gap_eV": 0.0, "magnetic_order": "none"}, "structure": {"cell": {"a": 4.854, "b": 17.434, "c": 4.64}, "sites": [["Ca", "4c", 0, 0.0992, 0.25], ["Bi", "4c", 0, 0.4353, 0.25], ["Bi", "4c", 0, 0.742, 0.25]], "relaxed_in": "RPBE", "starting_structure": "a measured one from the Crystallography Open Database", "before_relaxation": {"space_group": "Cmcm", "cell": {"a": 4.697, "b": 17.069, "c": 4.613}, "sites": [["Ca", "4c", 0, 0.0974, 0.25], ["Bi", "4c", 0, 0.4342, 0.25], ["Bi", "4c", 0, 0.7449, 0.25]]}}, "measured": ["Measured at an unlisted temperature: a = 4.697 Å, b = 17.069 Å and c = 4.613 Å (Winiarski et al., Physical Chemistry Chemical Physics, 2016; COD 7226121). The relaxed volume is 6.2% larger. In the measured cell, the relaxed fractional coordinates put every atom within 0.05 Å of its measured place."], "notes_on_the_results": {"notes": ["Relaxed CaBi₂: space group Cmcm, 6 atoms in the primitive cell, 32.72 Å³ per atom, 7.75 g/cm³", "Neighbours: Ca has 10 Bi at 3.41 to 3.75 Å and 2 Ca at 4.16 Å. Bi1 has 2 Bi at 3.24 Å and 6 Ca (4 at 3.41 and 2 at 3.75 Å). Bi2 has 4 Bi at 3.37 Å and 4 Ca (2 at 3.48 and 2 at 3.61 Å).", "Formation energy: −0.510 eV per atom, from fcc Ca (space group Fm-3m) and rhombohedral Bi (space group R-3m).", "Magnetism: no moments survive from a start with parallel spins.", "Band gap (RPBE): none, so it is a metal. The density of states at the Fermi level, averaged over about 0.1 eV, is 0.35 per eV per atom."]}, "run_times": {"this_calculation": ["RPBE single point, 4 runs (6 atoms): from 6 s (168 k-points, light settings) to 21 s (448 k-points) on 4 vCPUs, summing to 48 s.", "RPBE relaxation (6 atoms, 224 k-points, 6 steps): 19 s on 4 vCPUs (AMD EPYC).", "RPBE relaxation (6 atoms, 448 k-points, 5 steps): 6 s on 16 vCPUs (AMD EPYC).", "RPBE single point with band energies (6 atoms, 280 k-points, bands at 214 k-points): 12 s on 4 vCPUs (AMD EPYC).", "Together these used 6.9 vCPU-minutes."]}}